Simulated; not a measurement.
{"formula": "ZnS", "space_group": "F-43m", "property": "point defect", "of": {"defect": "Sb on S's site"}, "method": {"name": "HSE06 supercell at one k-point, with the atoms relaxed from where r²SCAN left them after a search in PBEsol, and corrected for its size, with r²SCAN's changes of energy in a larger supercell of 128 atoms", "program": "VASP 6.6.1, with our DFT code for the band gap and the permittivities, and pydefect 0.10.1 for the correction", "known_error": "This sort of defect wasn't checked systematically, but donors' levels deeper than 0.1 eV were 0.3 eV from measured ones on average, and anion vacancies' 0.5 eV; it binds localised holes less deeply than our study in r²SCAN, by up to 2 eV in the widest gaps; those tests had no larger supercell and no relaxation in the hybrid. This method failed a later check on impurities of many sorts, though it would have passed without the cases in Ge. It missed 11 of 52 measured levels, and we allowed at most a fifth. With each missed one put at a band edge, it was off by 17% of the gap on average, and a guess of mid-gap by 24%. That leaves out 54 more, which it hadn't settled or hadn't been run for. Of the 33 in hosts other than Ge it missed 2, and was off by 9%, against that guess's 24%."}, "notes": ["Each charge's spin was chosen at a k-point that splits degenerate levels, and in PBEsol unless another came close there, so a higher one may be the true one. Only the nearest neighbours are listed, so longer bonds may be left out.", "The remaining notes are on the crystal's structure and ground state.", "The gap in r²SCAN is typically 20 to 30% too narrow, by our tests."], "caution": "Some of these results are doubtful; see the notes after them.", "structure": {"cell": {"a": 5.39}, "sites": [["Zn", "4a", 0, 0, 0], ["S", "4c", 0.25, 0.25, 0.25]], "relaxed_in": "r²SCAN", "starting_structure": "a measured one from the Crystallography Open Database"}, "values": {"host_band_gap_eV": 3.37, "stable_charges": [2, 1, 0, -1], "transition_levels": [{"charges": "+2/+1", "above_valence_band_eV": 0.22, "below_conduction_band_eV": 3.15}, {"charges": "+1/0", "above_valence_band_eV": 0.88, "below_conduction_band_eV": 2.49}, {"charges": "0/-1", "above_valence_band_eV": 1.51, "below_conduction_band_eV": 1.86}], "capture_of_a_carrier": {"charge_before": 0, "captures": "electron", "zero_phonon_line_eV": 1.86, "relaxation_energy_eV": 0.48, "mean_phonon_energy_meV": 29, "huang_rhys_factor": 16.5, "classical_barrier_to_nonradiative_capture_eV": 0.99, "emission_peak_if_radiative_eV": 1.38, "emission_width_at_300_K_eV": 0.39}}, "ground_state": {"method": "r²SCAN", "program": "our DFT code", "energy_above_hull_meV_per_atom": 0, "magnetic_order": "none"}, "notes_on_the_results": {"notes": ["Charges from +3 to −1 were calculated, in a supercell of 54 atoms whose images lie 11.4 Å apart. There, at one mean-value k-point, away from Γ, VASP relaxed 16 defect structures with PBEsol, and then, with r²SCAN, the best at each charge that the defect held. A relaxation stops, often at its first step in the second functional, once it is predicted to gain under 4 meV more in the first or 8 meV in the second, and that gain is counted. One that runs out of steps may have up to 50 meV left. The size correction (after Kumagai and Oba) uses a static permittivity of 8.5.", "VASP then relaxed the perfect cell and six of the defect's structures in HSE06, on the same lattice. The perfect cell's atoms hardly moved. The valence-band top is the perfect cell's highest level, moved by r²SCAN's step from its k-point to the true top, and the gap of 3.4 eV is HSE06's by our DFT code.", "With r²SCAN, VASP also relaxed the states that are stable or nearly so in a larger supercell, of 128 atoms whose images lie 15.2 Å apart, and corrected them likewise. That changed their energies by −0.05 eV at +2, +0.05 eV at +1, +0.05 eV at 0 and −0.12 eV at −1. HSE06 wasn't run in that cell, and its energies at those charges are given the same changes. A still larger cell might move a level by up to as much again, either way.", "As the Fermi level rises through the gap, the defect's charge goes from +2 to +1, then 0, then −1. (+2/+1) lies 0.22 eV above the valence-band top and 3.15 eV below the conduction-band bottom. (+1/0) lies 0.88 eV above the valence-band top and 2.49 eV below the conduction-band bottom. (0/−1) lies 1.51 eV above the valence-band top and 1.86 eV below the conduction-band bottom.", "Counting from the valence-band top, the study from r²SCAN's energies, in the same gap, has (+2/+1) at 0.28 eV; (+1/0) unsettled at 0.90 eV; (0/−1) at 1.64 eV. That study's energy at a charge of 0 isn't plain r²SCAN's, whose self-interaction tends to spread a carrier. The trapped hole's energy is taken from its orbital, as calculated in the same structure without that carrier.", "At a charge of −1, it has 4 Zn at 2.45 Å, where S had 4 Zn at 2.33 Å. At a charge of 0, with one unpaired electron and 46% of the atoms' spin on one Sb, it has 4 Zn at 2.49 to 2.60 Å, where S had 4 Zn at 2.33 Å. At a charge of +1, with two unpaired electrons and 51% of the atoms' spin on one Sb, it has 4 Zn at 2.57 to 2.74 Å, where S had 4 Zn at 2.33 Å. At a charge of +2, with three unpaired electrons and 55% of the atoms' spin on one Sb, it has 4 Zn at 2.77 to 2.80 Å, where S had 4 Zn at 2.33 Å.", "The defect's own relaxation in HSE06 gained 0.02 eV at +3, 0.02 eV at +2, 0.02 eV at +1, 0.00 eV at 0 and 0.00 eV at −1. With self-interaction taken out, the study in r²SCAN traps a hole 1.64 eV from the valence-band top, at a charge of 0. Methods can differ by half an eV or more on such a carrier, even on one structure.", "At a charge of 0 the defect can capture an electron from the conduction-band bottom, which frees 1.86 eV. The atoms then move, by 2.5 amu^½ Å in mass-weighted distance, and give 0.48 eV to phonons, so the emission peaks at 1.38 eV. Of that relaxation, 0.14 eV is the correction for the cell's size, mostly for the ions' polarisation beyond it. The motion and its forces are only those within the cell. By the forces that set off that motion, the phonons' mean energy is 29 meV, and so the Huang–Rhys factor is 17. That makes the band 0.28 eV wide at half its height in the cold, and 0.39 eV at 300 K. The two states' parabolas cross 0.99 eV up, which is the classical barrier to capture without light. Any error in HSE06's gap passes into these energies. Stiff modes rule the phonons' mean energy, so the Huang–Rhys factor is a lower bound. In our one test, HSE06 put the emission of C in GaN 0.6 eV too low.", "That near the valence-band top, and at so high a charge, (+2/+1) may not lie in the gap at all, given the error of the correction for the cell's size.", "In r²SCAN another spin lay about as low at a charge of +2. The hybrid wasn't run with that spin, so such a charge may be more stable than it seems here.", "HSE06 often makes so wide a gap too narrow, by a few tenths of an eV or, in the widest, by over 2 eV, so levels may lie further from one edge or both than is given, and one just inside the true gap may be missed.", "The functionals r²SCAN, HSE06 and DD-RSH-CAM agree that this defect can turn positive (a donor level) or negative (an acceptor level), but not on its charges: in r²SCAN and HSE06 it is stable at a charge of +2, +1, 0 and −1; in DD-RSH-CAM at +3, +2, +1, 0 and −1. A level counts here however deep it is, and needn't dope the crystal. Of the levels that can be compared, (+2/+1) differs most: r²SCAN, HSE06 and DD-RSH-CAM put it 8%, 7% and 14% of the way up their gaps, and differ by 7% of the gap. Levels that aren't settled in r²SCAN are left out of this comparison, and the functionals may differ more on those. These results aren't independent: each hybrid starts from r²SCAN's structures and spins and tries no other charge, and r²SCAN takes HSE06's band edges.", "Across a series of dopants on S's site in this crystal, r²SCAN, HSE06 and DD-RSH-CAM mostly agree on the trend of the levels that all three give as values. Among 5 dopants, 12 pairs of those levels have the same charges and lie at least 5% of the gap apart in some functional, and all three put 11 of these pairs in the same order. That leaves out any level that one of them doesn't settle, on which they may agree less."]}, "run_times": {"this_property": ["Our DFT code, r²SCAN single point (2 atoms, 6×6×6 k-mesh): 4 s on 4 vCPUs (AMD EPYC).", "Our DFT code, HSE06 single point (2 atoms, 6×6×6 k-mesh): 4 s on 16 vCPUs (AMD EPYC).", "Our DFT code, r²SCAN single point with band energies (2 atoms, 432 k-points, bands at 4 k-points): 3 s on 4 vCPUs (AMD EPYC).", "Our DFT code, r²SCAN DFPT Γ-point phonons, permittivity and Born charges with their ground state (2 atoms, 7×7×7 k-mesh, further k-points of its own for the field's response): 7 s on 4 vCPUs (AMD EPYC).", "pydefect, finite-size charge corrections, 36 runs: 1 to 4 s each on 4 vCPUs, summing to 80 s.", "Its runs, timed or not, include those on the perfect crystal, and the semilocal search for the defect's structures."]}}